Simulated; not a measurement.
{"formula": "Co20Al3B6", "space_group": "Fm-3m", "property": "magnetic moments under pressure", "method": {"name": "r²SCAN, from cells of slightly less and more volume with the shape and atoms relaxed, at 0 K", "program": "dft", "known_error": "In our tests of r²SCAN on three strongly magnetic metals, the net moment's fall with pressure was within 12% of the measured one in two of them, but three times too small in YFe₂, and in 29 crystals whose d ln m/d ln V was 1 or more, another meta-GGA found no magnetic order in half, and typically differed by a factor of two in the rest."}, "notes": ["The remaining notes are on the crystal's structure and ground state.", "r²SCAN puts the magnetic metals Cr, Fe and Co too low in energy beside many of their compounds, so one that has been made can seem unstable, most of all where that element is among its competing phases.", "r²SCAN can give a metal moments that are too large, or that the real one lacks, and can choose the wrong order."], "structure": {"cell": {"a": 10.399}, "sites": [["Co", "32f", 0.3825, 0.3825, 0.3825], ["Co", "48h", 0, 0.172, 0.172], ["Al", "4a", 0, 0, 0], ["Al", "8c", 0.25, 0.25, 0.25], ["B", "24e", 0.2758, 0, 0]], "relaxed_in": "r²SCAN", "starting_structure": "a calculated one from the Materials Project"}, "values": {"log_moment_slope_with_log_volume": 2.08, "hydrostatic_bulk_modulus_GPa": 220}, "ground_state": {"method": "r²SCAN", "program": "dft", "energy_above_hull_meV_per_atom": 34, "magnetic_order": "ferromagnetic"}, "notes_on_the_results": {"notes": ["With 2% less and more volume (steps of 0.02 in ln V), and the shape and atoms relaxed, in the same magnetic order, the pressure changes by +4.61 and −4.18 GPa, which is a bulk modulus of 220 GPa.", "The integral of the spin density's size, which is 0.99 μB per atom, changes by −4.12% when squeezed and by +4.18% when stretched, so d ln m/d ln V is 2.08. The net moment changes by −1.034 and +1.070 μB per formula unit."]}, "run_times": {"this_property": ["r²SCAN relaxation in a fixed cell, 3 runs (29 atoms, 7×7×7 k-mesh, spin-polarised): from 77 s to 4.1 min (both of those: 5 steps) on 16 vCPUs, summing to 7.0 min."]}}